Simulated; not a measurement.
{"formula": "BaBi2F8", "space_group": "C2/m", "property": "elastic stiffness", "method": {"name": "r²SCAN, from the stresses under strains of about 1% with the atoms relaxed, at 0 K", "program": "dft", "known_error": "In our tests of r²SCAN on semiconductors and insulators without moments, the bulk modulus was typically 6% from the measured one (167 crystals), and the shear modulus 4%, mostly too high (57)."}, "notes": ["The constants are the independent ones, in Voigt's notation, with x along a and y in the plane of a and b.", "The values leave out spin–orbit coupling.", "The remaining notes are on the crystal's structure and ground state.", "Without spin–orbit coupling, the gap in r²SCAN of a compound of Pb, Bi or Po can be far wider than the real one, as it is in PbTe and Bi₂Te₃.", "With spin–orbit coupling a gap in r²SCAN is usually too narrow, so it needn't be nearer the real one than the gap without."], "structure": {"cell": {"a": 7.189, "b": 10.806, "c": 4.374, "beta": 100.86}, "sites": [["Ba", "2a", 0, 0, 0], ["Bi", "4h", 0, 0.3235, 0.5], ["F", "4g", 0, 0.2511, 0], ["F", "4i", 0.3826, 0, 0.2082], ["F", "8j", 0.1857, 0.1365, 0.5649]], "relaxed_in": "r²SCAN", "starting_structure": "a calculated one, made by putting other elements into a structure from the Materials Project or the Crystallography Open Database and relaxing it with the learned potential PET-OMat"}, "values": {"bulk_modulus_GPa": null, "shear_modulus_GPa": null, "young_modulus_GPa": null, "poisson_ratio": null, "elastically_stable": false, "elastic_constants_GPa": {"C11": 154, "C12": 48.4, "C13": 38.8, "C22": 149, "C23": 52.2, "C33": 128, "C44": 13.3, "C55": 30.2, "C66": -1.1, "C15": 0.2, "C25": -5.9, "C35": -13.3, "C46": 6.0}, "density_g_per_cm3": 7.04}, "ground_state": {"method": "r²SCAN", "program": "dft", "energy_above_hull_meV_per_atom": 4, "magnetic_order": "none"}, "notes_on_the_results": {"notes": ["The crystal is mechanically unstable, and has no moduli: a strain in the proportions ε₄ = −0.4, ε₆ = 1 lowers its energy."]}, "run_times": {"this_property": ["r²SCAN relaxation in a fixed cell for the elastic constants, 9 runs (11 atoms, 128 k-points): from 7 s (1 step) to 26 s (7 steps) on 16 vCPUs (AMD EPYC), summing to 2.3 min."]}}